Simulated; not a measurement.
{"subject": "A step of wet etching: the Ga–P bond of Ga(OH)₂(H₂O)–PH₂, attacked in water by H₂O₂, as an oxidant, with 3 further water molecules", "context": "The cluster is a free molecule that stands for one site of GaP, with no lattice to hold it. A metal starts with at most four neighbours here, fewer than it has in many solids, and so may react far more easily than its film. Its levels include its uptake of water, which is taken to be fast, so they aren't like for like with a nonmetal's. It can take up only the case's own few waters, which it shares with any second metal, so it may still have too few. The etchant is met in peroxide baths. Clusters and etchants are crossed systematically, so this needn't be a workable etch, and one step's rate isn't a film's etch rate.", "cluster_smiles": "[OH][Ga:1]([OH])(<-[OH2])[PH2:2]", "etchant_smiles": "[OH:3][OH:4]", "numbered_atoms": "1 is the centre, 2 leaves it, and 3 or an atom like it attacks, and parts from 4. Protons on N, O, S and halogens are free to move, so the names are of the starting forms.", "total_charge": 0, "method": {"search": "A learned potential (OrbMol-v2), with a correction for the solvent that we fitted to DFT, searched at random for the complexes, intermediates and saddles, with protons passing directly or by way of the other molecules. It kept only paths on which the named etchant breaks the named bond, though a water may bind the centre too, and which leave the cluster's other bonds whole. So an attack by another of the molecules, on another bond or on a capping group may be faster. Most of that search ran on a quicker network that we taught to copy the potential, which then refined the lowest. A second search tried more of the waters on each metal, and other ways of sharing them and their protons, at the minima and saddles of the likelier paths, and a third did so again at those that then seemed to decide the barrier. DFT converged those that seemed clearly lower, and ωB97M-V chose among them. B3LYP-D4 binds each of a metal's ligands about 10 kJ/mol more weakly than ωB97M-V. That, and its liking for H₃O⁺, were then allowed for in choosing those forms, the paths and the side wells. A further search sought only a 1,2-shift, in which the oxidant's O binds one end of the bond, and the other end moves on to it as the oxidant splits. All structures are closed shells, so no path by way of radicals, or of the solid's own electrons and holes, was searched.", "structures_and_vibrations": "B3LYP-D4 in PySCF, in a C-PCM continuum of water with SMD's radii (but at least 2 Å for metals), then converged the lowest candidates, followed each saddle downhill to both its ends by relaxations in short steps, and gave the vibrations, by differences of its forces. Its basis is def2-SVP on H to F, and def2-TZVP on heavier atoms without the main groups' f functions, with diffuse functions on N, chalcogens and halogens. Every structure, vibration and energy here is from DFT or beyond. ", "energies": "Final energies are single points by PySCF, in the def2-TZVPD basis with density fitting, in SMD's continuum of water at 25 °C, with SMD18's radii for Br and I and at least 2 Å for each metal. Elements past Kr have def2's scalar-relativistic core potentials, and there is no other relativity, no spin–orbit coupling and no counterpoise correction. The second continuum is C-PCM, with 1.2 times the van der Waals radii (1.32 Å for H, and at least 2.4 Å for metals) and no surface tensions. The values in a vacuum are on the same structures. There most ions with two or more negative charges don't bind their last electrons, which only the basis holds in. CCSD(T) is a composite estimate of its basis limit in a vacuum, with ωB97M-V's solvation energy added: Hartree–Fock in quadruple zeta, MP2's correlation extrapolated from triple and quadruple zeta (both by PySCF), and Psi4's DLPNO-CCSD(T) less its local MP2 in triple zeta, with its normal cut-offs, but for a tight one on pairs and looser ones on triples. The bases are jun-cc-pV(n+d)Z for H, B to F and Al to Cl, cc-pwCVnZ for the d block, and aug-cc-pwCVnZ less its highest diffuse shell for the heavier p block, with core potentials from Cu on. The d block's outer cores and the heavier p block's d shells are correlated, and other cores are frozen. On 14 small reactions of ours, the local approximation was 0.014 eV (0.6% of their mean size) from canonical CCSD(T) on average, and at most 0.04 eV (3%), and bound every complex a little too weakly.", "charges_and_bond_orders": "Charges, Wiberg's bond orders (both in intrinsic atomic orbitals) and frontier levels are ωB97M-V's in SMD. Atoms are numbered by their lines in that point's own structure, and angles are in degrees.", "free_energies": "A free energy adds to each method's energy the zero-point and thermal terms of a rigid rotor and harmonic oscillator, with Grimme's free-rotor entropy for soft modes, at 1 mol/L. Each state is the lowest arrangement that was found for it, with no symmetry number or entropy of conformers, so values are for one bond. Changes of conformer and of hydrogen bonds, the moves of protons away from an intermediate's centre or within the reactants' and products' complexes, and a metal's uptake of water are all taken to be fast.", "barriers_and_rates": "The barrier is the largest rise in free energy along the path, from the separate reactants, their complex, or any intermediate that is reached before that rise's top. B3LYP-D4, with estimated thermal terms, judges which minima off the path are so reached. But where such a minimum seemed deep enough to raise the barrier, and its way in lay within about 30 kJ/mol of that top, ωB97M-V at 25 °C settles it for all methods. Every method's barrier is along the path that is lowest by ωB97M-V, which needn't be its own lowest. Rates are Eyring's, with no tunnelling or recrossing. The continuum is that of pure water at 25 °C at every temperature, which is a rough stand-in for a hot or concentrated bath, and its own entropy is counted in the energy. Bringing molecules together costs a gas's entropy here, so a barrier from the separate reactants probably grows too fast with temperature, by roughly 15 kJ/mol in 100 K, and these rates give no reliable activation energy."}, "known_errors": "These calculations missed their check against measurements, in every method. On 31 measured rates of molecules in water, ωB97M-V's barriers are 13 kJ/mol (17%) off on average, which is over a hundredfold in rate. It orders 49 of 53 clearly different pairs of molecules' rates rightly, but its differences are about as far off as the measured ones are large. Against 19 etch rates of Si, Ge and their compounds, each taken as one site's barrier, it's 27 kJ/mol (30%) off, and orders only 16 of 21 clear pairs rightly, so it doesn't predict selectivities. Its 22 activation energies are 30 kJ/mol (51%) too low on average. No molecule tested an oxidation, fluoride's attack on Si, or any bond of Si or Ge but Si–O, and nothing tested HfO₂, ZrO₂, a low-k film or any III–V compound but AlN. For metals, ωB97M-V's barriers are 15 kJ/mol (29%) too low on average for eight exchanges on dissolved Al and Ga. Against nine etch rates of metals' oxides they are 44 (54%) too low, and order only 8 of 14 clear pairs rightly. In our oxidations by peroxides, ωB97M-V is on average 14 kJ/mol (about 12% of the barrier) above CCSD(T) at 100 highest saddles whose O–O is over 1.7 Å, by up to 49, but on average level with it at 292 shorter ones. So a barrier with a long O–O is probably too high, and its choice between two mechanisms with unlike O–O lengths is unreliable. The products' complex is the lowest oxidised form that was found, which may lie further steps beyond the last saddle. In our own tests, three new searches in place of the one, with an earlier and less thorough way of following them up, moved 102 barriers by 4 kJ/mol (6%) on average, 13 of them by over 10, and by at most 26. Converging and vibrating the structures again in a triple-zeta basis on every atom moved 21 smaller cases' barriers by 1.2 kJ/mol (1.4%) on average, and by at most 4. The forces leave out the grid's response. Adding it, on a finer grid, moved 34 structures' free energies by 0.3 kJ/mol on average (0.4% of a typical barrier), and by at most 3.", "separate_reactants": {"about": "The zero of every level is the cluster alone at 1 mol/L, and the etchant together with its waters at 1 mol/L, each in the continuum. Its metal has taken up no more water there, so the other levels include any that it then binds.", "cluster": {"centre": "Ga2", "centre's_charge": 1.12, "centre's_neighbours": [{"atoms": "Ga2–P5", "group": "PH₂, which leaves", "length_ang": 2.334, "bond_order": 0.93, "charge": -0.23}, {"atoms": "Ga2–O1", "group": "OH", "length_ang": 1.851, "bond_order": 0.69, "charge": -0.94, "hydrogen_bonds_accepted": 0, "angle_from_the_leaving_atom": 122}, {"atoms": "Ga2–O3", "group": "OH", "length_ang": 1.849, "bond_order": 0.69, "charge": -0.94, "hydrogen_bonds_accepted": 0, "angle_from_the_leaving_atom": 123}, {"atoms": "Ga2–O4", "group": "OH₂", "length_ang": 2.085, "bond_order": 0.33, "charge": -0.68, "hydrogen_bonds_accepted": 0, "angle_from_the_leaving_atom": 106}], "highest_filled_eV": -9.185, "lowest_empty_eV": 0.52}, "etchant_with_its_waters": {"molecules": "H₂O₂ + 3 H₂O", "highest_filled_eV": -10.452}}, "mechanism": "oxidation in several steps", "lowest_path_found": [{"point": "the reactants' complex", "molecules": "GaH₆PO₃ + H₂O₂ + 3 H₂O", "free_energy_at_25_C_kJ_per_mol": {"ωB97M-V": -5.5, "PBE0-D3(BJ)": -16.7, "r²SCAN-D4": -19.9, "LC-ωPBE-D3(BJ)": -6.8, "CCSD(T)": 0.7, "ωB97M-V in C-PCM": -16.0}, "energy_without_thermal_terms_by_ωB97M-V_kJ_per_mol": -73.7, "centre": "Ga2", "centre's_charge": 1.11, "centre's_neighbours": [{"atoms": "Ga2–P5", "group": "PH₂, which leaves", "length_ang": 2.331, "bond_order": 0.96, "charge": -0.21}, {"atoms": "Ga2–O3", "group": "OH", "length_ang": 1.884, "bond_order": 0.59, "charge": -0.84, "hydrogen_bonds_accepted": 2, "angle_from_the_leaving_atom": 117}, {"atoms": "Ga2–O4", "group": "OH₂", "length_ang": 1.975, "bond_order": 0.44, "charge": -0.72, "hydrogen_bonds_accepted": 0, "angle_from_the_leaving_atom": 109}, {"atoms": "Ga2–O9", "group": "OH", "length_ang": 1.872, "bond_order": 0.63, "charge": -0.88, "hydrogen_bonds_accepted": 1, "angle_from_the_leaving_atom": 124}]}, {"point": "saddle 1", "what": "Between the two ends of its descents, Ga2–O6 forms, H17 moves from O6 to O8 and H19 moves from O8 to O3.", "unstable_mode_per_cm": "1074i", "that_mode_mostly_changes": ["O3–H19", "O8–H19", "O6–H17", "O8–H17"], "free_energy_at_25_C_kJ_per_mol": {"ωB97M-V": 41.2, "PBE0-D3(BJ)": 29.9, "r²SCAN-D4": 13.6, "LC-ωPBE-D3(BJ)": 38.5, "CCSD(T)": 58.9, "ωB97M-V in C-PCM": 29.3}, "energy_without_thermal_terms_by_ωB97M-V_kJ_per_mol": -11.8, "centre": "Ga2", "centre's_charge": 1.06, "centre's_neighbours": [{"atoms": "Ga2–P5", "group": "PH₂, which leaves", "length_ang": 2.339, "bond_order": 0.93, "charge": -0.23}, {"atoms": "Ga2–O1", "group": "OH", "length_ang": 1.888, "bond_order": 0.58, "charge": -0.86, "hydrogen_bonds_accepted": 2, "angle_from_the_leaving_atom": 124}, {"atoms": "Ga2–O3", "group": "OH", "length_ang": 1.94, "bond_order": 0.51, "charge": -0.79, "hydrogen_bonds_accepted": 1, "angle_from_the_leaving_atom": 125}, {"atoms": "Ga2–O4", "group": "OH₂", "length_ang": 2.179, "bond_order": 0.3, "charge": -0.71, "hydrogen_bonds_accepted": 0, "angle_from_the_leaving_atom": 96}, {"atoms": "Ga2–O6", "group": "O(O)", "length_ang": 2.135, "bond_order": 0.36, "charge": -0.49, "hydrogen_bonds_accepted": 1, "angle_from_the_leaving_atom": 94}], "other_changing_bonds": [{"atoms": "O3–H19", "length_ang": 1.244, "bond_order": 0.39}, {"atoms": "O6–H17", "length_ang": 1.306, "bond_order": 0.34}, {"atoms": "O8–H17", "length_ang": 1.135, "bond_order": 0.51}, {"atoms": "O8–H19", "length_ang": 1.181, "bond_order": 0.45}]}, {"point": "intermediate 1", "what": "an intermediate with the bond whole, and a new group other than water on the metal", "molecules": "GaH₆PO₄ + 4 H₂O", "free_energy_at_25_C_kJ_per_mol": {"ωB97M-V": 3.3, "PBE0-D3(BJ)": -2.6, "r²SCAN-D4": -9.5, "LC-ωPBE-D3(BJ)": 7.5, "CCSD(T)": 9.3, "ωB97M-V in C-PCM": -6.9}, "energy_without_thermal_terms_by_ωB97M-V_kJ_per_mol": -65.5, "centre": "Ga2", "centre's_charge": 1.09, "centre's_neighbours": [{"atoms": "Ga2–P5", "group": "PH₂, which leaves", "length_ang": 2.329, "bond_order": 0.96, "charge": -0.21}, {"atoms": "Ga2–O1", "group": "OH₂", "length_ang": 1.993, "bond_order": 0.43, "charge": -0.72, "hydrogen_bonds_accepted": 0, "angle_from_the_leaving_atom": 107}, {"atoms": "Ga2–O3", "group": "OH", "length_ang": 1.858, "bond_order": 0.66, "charge": -0.89, "hydrogen_bonds_accepted": 1, "angle_from_the_leaving_atom": 125}, {"atoms": "Ga2–O7", "group": "O(O)", "length_ang": 1.909, "bond_order": 0.55, "charge": -0.53, "hydrogen_bonds_accepted": 1, "angle_from_the_leaving_atom": 117}]}, {"point": "saddle 2", "what": "Between the two ends of its descents, H12 moves from O3 to P5.", "unstable_mode_per_cm": "1111i", "that_mode_mostly_changes": ["O3–H12", "P5–H12"], "free_energy_at_25_C_kJ_per_mol": {"ωB97M-V": 72.7, "PBE0-D3(BJ)": 53.2, "r²SCAN-D4": 43.5, "LC-ωPBE-D3(BJ)": 60.1, "CCSD(T)": 79.9, "ωB97M-V in C-PCM": 62.9}, "energy_without_thermal_terms_by_ωB97M-V_kJ_per_mol": 20.9, "centre": "Ga2", "centre's_charge": 1.15, "centre's_neighbours": [{"atoms": "Ga2–P5", "group": "PH₃, which leaves", "length_ang": 2.366, "bond_order": 0.77, "charge": 0.03}, {"atoms": "Ga2–O1", "group": "OH", "length_ang": 1.862, "bond_order": 0.65, "charge": -0.9, "hydrogen_bonds_accepted": 1, "angle_from_the_leaving_atom": 108}, {"atoms": "Ga2–O4", "group": "OH", "length_ang": 1.849, "bond_order": 0.7, "charge": -0.93, "hydrogen_bonds_accepted": 0, "angle_from_the_leaving_atom": 120}, {"atoms": "Ga2–O6", "group": "O(O)", "length_ang": 1.922, "bond_order": 0.52, "charge": -0.54, "hydrogen_bonds_accepted": 1, "angle_from_the_leaving_atom": 100}], "other_changing_bonds": [{"atoms": "O3–H12", "length_ang": 1.309, "bond_order": 0.34}, {"atoms": "P5–H12", "length_ang": 1.643, "bond_order": 0.6}]}, {"point": "intermediate 2", "what": "an intermediate with the bond whole, and a new group other than water on the metal", "molecules": "GaH₈PO₅ + 3 H₂O", "free_energy_at_25_C_kJ_per_mol": {"ωB97M-V": 20.4, "PBE0-D3(BJ)": 24.5, "r²SCAN-D4": 7.4, "LC-ωPBE-D3(BJ)": 21.2, "CCSD(T)": 31.8, "ωB97M-V in C-PCM": 8.0}, "energy_without_thermal_terms_by_ωB97M-V_kJ_per_mol": -40.2, "centre": "Ga2", "centre's_charge": 1.2, "centre's_neighbours": [{"atoms": "Ga2–P5", "group": "PH₃, which leaves", "length_ang": 2.668, "bond_order": 0.44, "charge": 0.24}, {"atoms": "Ga2–O1", "group": "OH", "length_ang": 1.873, "bond_order": 0.61, "charge": -0.9, "hydrogen_bonds_accepted": 1, "angle_from_the_leaving_atom": 85}, {"atoms": "Ga2–O3", "group": "OH", "length_ang": 1.865, "bond_order": 0.65, "charge": -0.89, "hydrogen_bonds_accepted": 1, "angle_from_the_leaving_atom": 96}, {"atoms": "Ga2–O4", "group": "OH₂", "length_ang": 2.059, "bond_order": 0.36, "charge": -0.71, "hydrogen_bonds_accepted": 0, "angle_from_the_leaving_atom": 174}, {"atoms": "Ga2–O6", "group": "O(O)", "length_ang": 1.902, "bond_order": 0.59, "charge": -0.58, "hydrogen_bonds_accepted": 0, "angle_from_the_leaving_atom": 79}]}, {"point": "saddle 3", "what": "Between the two ends of its descents, P5–O6 forms, Ga2–P5 breaks, O6–O7 breaks and H14 moves from O4 to O7.", "unstable_mode_per_cm": "554i", "that_mode_mostly_changes": ["O6–O7", "P5–O6"], "free_energy_at_25_C_kJ_per_mol": {"ωB97M-V": 96.0, "PBE0-D3(BJ)": 80.3, "r²SCAN-D4": 37.8, "LC-ωPBE-D3(BJ)": 114.1, "CCSD(T)": 83.9, "ωB97M-V in C-PCM": 83.0}, "energy_without_thermal_terms_by_ωB97M-V_kJ_per_mol": 43.9, "centre": "Ga2", "centre's_charge": 1.31, "centre's_neighbours": [{"atoms": "Ga2–P5", "group": "PH₃(O), which leaves", "length_ang": 2.884, "bond_order": 0.22, "charge": 0.37}, {"atoms": "Ga2–O1", "group": "OH", "length_ang": 1.831, "bond_order": 0.72, "charge": -0.92, "hydrogen_bonds_accepted": 0, "angle_from_the_leaving_atom": 97}, {"atoms": "Ga2–O3", "group": "OH", "length_ang": 1.854, "bond_order": 0.63, "charge": -0.87, "hydrogen_bonds_accepted": 2, "angle_from_the_leaving_atom": 97}, {"atoms": "Ga2–O4", "group": "OH₂", "length_ang": 1.989, "bond_order": 0.41, "charge": -0.72, "hydrogen_bonds_accepted": 0, "angle_from_the_leaving_atom": 143}, {"atoms": "Ga2–O6", "group": "O(O)(P)", "length_ang": 1.901, "bond_order": 0.55, "charge": -0.56, "hydrogen_bonds_accepted": 0, "angle_from_the_leaving_atom": 49}], "other_changing_bonds": [{"atoms": "P5–O6", "length_ang": 2.176, "bond_order": 0.34}, {"atoms": "O6–O7", "length_ang": 1.73, "bond_order": 0.69}]}, {"point": "the products' complex", "molecules": "GaH₅O₄ + H₃PO + 3 H₂O", "free_energy_at_25_C_kJ_per_mol": {"ωB97M-V": -345.5, "PBE0-D3(BJ)": -344.0, "r²SCAN-D4": -358.2, "LC-ωPBE-D3(BJ)": -361.1, "CCSD(T)": -356.1, "ωB97M-V in C-PCM": -351.2}, "energy_without_thermal_terms_by_ωB97M-V_kJ_per_mol": -397.2, "centre": "Ga2", "centre's_charge": 1.38, "centre's_neighbours": [{"atoms": "Ga2–P5", "group": "PH₃(O), which leaves", "length_ang": 4.052, "bond_order": 0, "charge": 1.26}, {"atoms": "Ga2–O1", "group": "OH₂", "length_ang": 1.954, "bond_order": 0.43, "charge": -0.73, "hydrogen_bonds_accepted": 0}, {"atoms": "Ga2–O3", "group": "OH", "length_ang": 1.838, "bond_order": 0.7, "charge": -0.94, "hydrogen_bonds_accepted": 0}, {"atoms": "Ga2–O4", "group": "OH", "length_ang": 1.843, "bond_order": 0.67, "charge": -0.89, "hydrogen_bonds_accepted": 1}, {"atoms": "Ga2–O8", "group": "OH", "length_ang": 1.85, "bond_order": 0.66, "charge": -0.89, "hydrogen_bonds_accepted": 1}]}], "barrier": {"at_25_C_kJ_per_mol": {"ωB97M-V": 101.6, "PBE0-D3(BJ)": 97.0, "r²SCAN-D4": 63.4, "LC-ωPBE-D3(BJ)": 120.8, "CCSD(T)": 83.9, "ωB97M-V in C-PCM": 99.0}, "range_over_the_methods_kJ_per_mol": 57.4, "that_range_as_percent_of_ωB97M-V's_barrier": 57, "by_ωB97M-V_it_runs": "from the reactants' complex to saddle 3", "its_parts_by_ωB97M-V_kJ_per_mol": {"energy_in_a_vacuum": 139.5, "the_continuum": -22.0, "zero_point_energy": -13.7, "thermal_enthalpy": 2.2, "minus_T_times_entropy": -4.5}, "the_same_rise_by_the_structures'_B3LYP-D4_kJ_per_mol": 85.0}, "rates": [{"celsius": 25, "barrier_by_ωB97M-V_kJ_per_mol": 101.6, "log10_of_the_rate_per_second_with_1_mol_per_L_of_etchant": {"ωB97M-V": -5.0, "PBE0-D3(BJ)": -4.2, "r²SCAN-D4": 1.7, "LC-ωPBE-D3(BJ)": -8.4, "CCSD(T)": -1.9, "ωB97M-V in C-PCM": -4.5}}, {"celsius": 80, "barrier_by_ωB97M-V_kJ_per_mol": 107.0, "log10_of_the_rate_per_second_with_1_mol_per_L_of_etchant": {"ωB97M-V": -3.0, "PBE0-D3(BJ)": -1.4, "r²SCAN-D4": 3.5, "LC-ωPBE-D3(BJ)": -5.6, "CCSD(T)": -1.2, "ωB97M-V in C-PCM": -1.7}}], "net_reaction": {"about": "That bond's reaction with the neutral reagent, between separate molecules in the continuum with no explicit water, each at 1 mol/L but for water, which is pure. The path's own products may differ from these, as by taking up water. Against eight measured equilibria, ωB97M-V's net reactions are 28 kJ/mol (109%) too favourable for the four in which HF replaces a borate's OH, and 6 (47%) off on average for the rest.", "smiles": "OO + [OH][Ga]([OH])(<-[OH2])[PH2] >> O + [OH][Ga]([OH])(<-[OH2])[O]P", "free_energy_at_25_C_kJ_per_mol": {"ωB97M-V": -337.3, "PBE0-D3(BJ)": -322.6, "r²SCAN-D4": -328.5, "LC-ωPBE-D3(BJ)": -336.5, "CCSD(T)": -344.1, "ωB97M-V in C-PCM": -336.1}, "energy_without_thermal_terms_by_ωB97M-V_kJ_per_mol": -351.3}, "other_saddles_or_held_points": {"about": "These are the structures' own B3LYP-D4 energies, with no thermal terms, above the reactants' complex. None is on the paths above.", "list": [{"between": ["an intermediate with the bond whole, and no new group other than water on the metal, after the oxidant has split", "an intermediate with the bond whole, and no new group other than water on the metal, after the oxidant has split"], "is_a_saddle": true, "energy_kJ_per_mol": -303.8, "changing_bonds_ang": ["O–H 1.19", "O–H 1.23"]}, {"between": ["the products' complex", "an intermediate with the bond whole, after the oxidant has split"], "is_a_saddle": true, "energy_kJ_per_mol": -288.4, "changing_bonds_ang": ["Ga–P 3.38"]}, {"between": ["an intermediate with the bond whole, and no new group other than water on the metal, after the oxidant has split", "an intermediate with the bond whole, after the oxidant has split"], "is_a_saddle": true, "energy_kJ_per_mol": -284.8, "changing_bonds_ang": ["Ga–O 2.86"]}, {"between": ["the reactants' complex", "an intermediate with the bond whole, and no new group other than water on the metal, after the oxidant has split"], "is_a_saddle": true, "energy_kJ_per_mol": 101.1, "changing_bonds_ang": ["P–O 2.30", "O–O 1.73"]}, {"between": ["the reactants' complex", "an intermediate with the bond whole, and no new group other than water on the metal, after the oxidant has split"], "is_a_saddle": true, "energy_kJ_per_mol": 102.2, "changing_bonds_ang": ["P–O 2.30", "O–O 1.74", "O–H 2.07"]}, {"between": ["the products' complex", "intermediate 1"], "is_a_saddle": true, "energy_kJ_per_mol": 108.4, "changing_bonds_ang": ["Ga–P 2.49", "P–O 2.59", "O–O 1.80"]}, {"between": ["the reactants' complex", "the products' complex"], "is_a_saddle": true, "energy_kJ_per_mol": 124.3, "changing_bonds_ang": ["Ga–P 2.48", "Ga–O 2.01", "P–O 2.69", "O–O 1.74"]}]}, "starts_in_the_search": 12015, "series": ["Ga(OH)₂(H₂O) bound to an element of group V, in which what changes is the group that leaves", "M(OH)₂(H₂O)–PH₂, in which what changes is the element M", "Ga(OH)₂(H₂O)–PH₂ with each etchant"], "structures_ang": {"the separate cluster": ["O -1.151 -0.376 1.801", "Ga -0.416 0.372 0.276", "O -0.012 2.095 0.812", "O 1.518 -0.405 0.326", "P -1.247 -0.120 -1.848", "H -1.547 -1.241 1.620", "H 0.282 2.644 0.070", "H 1.588 -1.322 0.006", "H 1.930 -0.399 1.209", "H -0.044 0.250 -2.509", "H -0.902 -1.498 -1.764"], "the reactants' complex": ["O 0.031 2.979 -0.547", "Ga -0.564 -0.799 -0.942", "O -1.087 -0.478 0.840", "O 0.849 0.568 -1.132", "P -2.167 -0.478 -2.603", "O 2.727 -0.332 0.544", "O 2.878 -1.734 0.233", "O 0.992 -0.360 2.535", "O 0.533 -2.312 -0.839", "O -1.783 2.091 1.247", "H -0.437 3.395 -1.288", "H -1.801 -1.072 1.118", "H 0.563 1.518 -0.930", "H 1.625 0.341 -0.544", "H -1.540 -1.360 -3.527", "H -3.039 -1.473 -2.079", "H 2.157 -0.344 1.374", "H -0.673 2.757 0.121", "H 1.031 -1.174 3.060", "H 0.182 -0.455 1.960", "H 1.999 -1.970 -0.206", "H 0.630 -2.745 -1.700", "H -1.558 1.126 1.146", "H -1.549 2.313 2.160"], "saddle 1": ["O 1.668 -0.359 -0.028", "Ga -0.213 -0.295 0.130", "O -0.831 -1.509 1.511", "O 0.054 1.166 1.724", "P -1.599 1.049 -1.190", "O -0.236 -1.915 -1.261", "O 1.082 -2.527 -1.380", "O -1.463 -3.408 0.190", "O 2.421 1.922 -1.255", "O 0.922 3.370 0.500", "H 2.105 -0.347 0.837", "H 0.193 3.802 0.029", "H -0.773 1.353 2.197", "H 0.343 2.038 1.323", "H -2.497 0.004 -1.536", "H -2.393 1.532 -0.115", "H -0.931 -2.812 -0.616", "H 1.625 -1.855 -0.889", "H -1.268 -2.538 0.965", "H -2.408 -3.426 -0.029", "H 2.175 1.044 -0.854", "H 2.053 1.901 -2.151", "H 1.460 2.928 -0.208", "H -1.489 -1.118 2.105"], "intermediate 1": ["O -1.051 -0.432 0.912", "Ga -0.525 1.428 0.425", "O 1.256 1.572 0.935", "O 0.827 -1.889 2.018", "P -2.239 2.834 1.141", "O -1.597 1.041 -2.084", "O -0.295 1.233 -1.460", "O 1.113 -1.008 -1.988", "O -1.479 -1.664 -1.419", "O 2.611 -0.703 0.371", "H -0.344 -0.969 1.395", "H 1.361 2.010 1.792", "H 1.582 -1.541 1.469", "H 1.040 -1.646 2.932", "H -1.876 2.720 2.512", "H -1.483 4.021 0.931", "H -1.736 0.070 -1.986", "H 0.675 -0.120 -1.881", "H 1.511 -1.005 -2.872", "H -0.551 -1.751 -1.738", "H -1.930 -2.502 -1.605", "H -1.293 -0.967 0.105", "H 2.211 0.175 0.601", "H 2.213 -0.906 -0.504"], "saddle 2": ["O -0.797 1.794 1.092", "Ga 0.187 1.882 -0.486", "O 1.399 -2.229 0.113", "O 0.299 3.656 -0.996", "P 2.154 0.599 -0.195", "O -0.694 0.858 -1.853", "O -2.040 1.385 -2.024", "O 0.543 -1.998 2.629", "O -1.610 -0.749 1.565", "O -0.964 -1.673 -1.039", "H -1.430 -2.210 -1.697", "H 1.848 -1.006 -0.022", "H -1.348 0.199 1.416", "H -0.889 -0.753 -1.421", "H 3.026 0.890 -1.261", "H 2.860 1.142 0.895", "H -1.953 1.910 -2.839", "H 1.140 -2.257 1.081", "H 0.250 -2.799 3.088", "H -0.292 -1.537 2.340", "H -1.541 -1.153 0.675", "H -1.517 2.443 1.107", "H 0.840 3.759 -1.793", "H 0.530 -2.154 -0.374"], "intermediate 2": ["O 1.918 0.508 -0.135", "Ga 0.368 -0.103 0.721", "O 0.394 -1.450 2.011", "O 0.068 -1.536 -0.728", "P 0.751 1.930 2.405", "O -1.222 0.900 0.438", "O -2.301 0.195 -0.240", "O 0.972 1.893 -2.264", "O -1.185 -3.330 0.878", "O -0.957 0.042 -2.645", "H 2.373 -0.231 -0.568", "H 0.314 -1.119 2.917", "H -0.329 -1.139 -1.546", "H -0.530 -2.252 -0.395", "H -0.156 2.175 3.458", "H 1.960 1.965 3.130", "H -2.125 -3.162 1.048", "H -2.005 0.202 -1.180", "H 1.390 1.428 -1.487", "H 1.672 1.964 -2.929", "H 0.793 3.218 1.832", "H -0.697 -2.723 1.493", "H -1.205 -0.125 -3.566", "H -0.260 0.752 -2.651"], "saddle 3": ["O -2.167 -1.168 -2.021", "Ga -0.918 -0.357 -0.956", "O -1.540 1.098 0.009", "O 0.318 0.603 -2.185", "P -0.995 -2.265 1.205", "O 0.473 -1.331 -0.101", "O 1.974 -0.778 -0.760", "O 2.604 0.329 1.639", "O -0.150 3.059 -1.285", "O 0.112 1.532 2.222", "H -1.967 -2.107 -2.149", "H -2.479 1.035 0.243", "H 0.288 1.584 -1.984", "H 1.195 0.243 -1.867", "H -2.326 -2.541 1.619", "H -0.510 -3.582 1.112", "H -0.668 3.620 -1.883", "H 2.311 -1.635 -1.070", "H 2.756 -0.381 2.281", "H 2.453 -0.136 0.777", "H -0.813 2.578 -0.733", "H -0.449 -1.860 2.436", "H -0.468 1.358 1.448", "H 0.967 1.099 2.005"], "the products' complex": ["O -0.937 -0.643 -0.869", "Ga 0.868 -0.012 -0.466", "O 0.751 1.345 0.769", "O 1.656 -1.462 0.354", "P -1.167 -1.814 2.540", "O -1.923 -1.835 1.232", "O 2.564 -0.892 2.856", "O 1.529 0.589 -2.085", "O -0.160 2.552 -2.872", "O -2.345 1.346 -1.816", "H -1.546 0.098 -1.190", "H 0.322 2.129 0.396", "H 2.278 -1.932 -0.221", "H 2.254 -1.101 1.938", "H -0.487 -0.610 2.790", "H -1.992 -2.002 3.662", "H -1.367 -1.097 -0.079", "H 1.581 -0.119 -2.746", "H -1.604 1.866 -2.228", "H 0.503 1.840 -2.663", "H -0.168 2.622 -3.838", "H -0.181 -2.808 2.654", "H -2.705 1.918 -1.120", "H 2.276 0.021 3.002"]}, "run_times": ["search by a learned potential (OrbMol-v2) plus a model of solvation, 3 runs (24 atoms): 252 to 613 s each on 32 vCPUs (AMD EPYC, Intel Xeon).", "convergence of saddles, with the descents to their ends, by B3LYP-D4 in C-PCM water, in PySCF, 13 runs (24 atoms): 57 to 797 s each on 8 vCPUs (AMD EPYC, Intel Xeon).", "relaxation of the lowest candidates by B3LYP-D4 in C-PCM water, in PySCF, 5 runs (24 atoms): 194 to 356 s each on 8 vCPUs (AMD EPYC, Intel Xeon).", "vibrations by B3LYP-D4 in C-PCM water, in PySCF, 14 runs (24 atoms): 657 to 1,002 s each on 16 vCPUs (AMD EPYC, Intel Xeon).", "def2-TZVPD single points in PySCF, in four functionals in SMD water, and in ωB97M-V also in C-PCM and a vacuum, 21 runs (3 to 24 atoms): 18 to 1,330 s each on 4 vCPUs (AMD EPYC, Intel Xeon).", "search by a learned potential (OrbMol-v2) plus a model of solvation, 6 runs (11 to 24 atoms): 83 to 1,818 s each on 16 vCPUs (AMD EPYC, Intel Xeon).", "relaxation of the lowest candidates by B3LYP-D4 in C-PCM water, in PySCF, 5 runs (3 to 13 atoms): 17 to 196 s each on 4 vCPUs (AMD EPYC).", "vibrations by B3LYP-D4 in C-PCM water, in PySCF, 5 runs (3 to 13 atoms): 7 to 318 s each on 4 vCPUs (AMD EPYC, Intel Xeon).", "search by a learned potential (OrbMol-v2) plus a model of solvation, 2 runs (3 to 4 atoms): 10 to 60 s each on 4 vCPUs (AMD EPYC)."]}